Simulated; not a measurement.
{"formula": "NaAm3TaO6", "space_group": "R-3c", "property": "magnetic ground state among collinear orders", "method": {"name": "r²SCAN", "program": "dft", "known_error": "On compounds of Ce, Yb and the actinides in our tests, it told rightly whether a magnet has a net moment or is an antiferromagnet in 29 of 41, and gave moments to 30 of 43 that have no magnetic order."}, "notes": ["The moments are spins alone, and a site's is that within a sphere whose radius is about 0.4 of its atom's shortest bond.", "The values with spin–orbit coupling rest on a further run, with no atom moved and the spins started along c. All the others leave it out.", "Nearly all the compounds of Am from which the hull is built are copies of like elements' compounds, so a missing competing phase is likelier than usual.", "A partly filled 5f shell has several states in r²SCAN, and a calculation can end in one that is up to 0.1 eV per atom above the lowest, with another gap and another ranking of the magnetic orders. In our tests against measurement, r²SCAN bound trivalent americium too weakly, by about 0.8 eV for each Am atom, and tetravalent by 0.4. So it can make americium divalent where it really isn't.", "The moments on americium are the spins alone, without the orbital moment. In trivalent americium, the usual kind, the orbital moment cancels the spin, so americium may really have no moment.", "r²SCAN puts the filled 5f levels of americium too high and the empty ones too low, so the real gap may be much wider than r²SCAN's, as it was by 1.5 to 2 eV in our tests of three dioxides.", "The ground state's two gaps alone don't show whether spin–orbit coupling has inverted the bands.", "With spin–orbit coupling a gap in r²SCAN is usually too narrow, unless the bands are inverted, so it needn't be nearer the real one than the gap without."], "caution": "Some of these results are doubtful; see the notes after them.", "values": {"magnetic_order": "antiferromagnetic", "kind_of_order_is_decided_in_this_method": true, "net_moment_μB_per_formula_unit": 0.0, "site_moments_μB": {"Am": [6.03, -6.03]}, "with_spin_orbit": {"sizes_of_spin_moments_μB": {"Am": 5.82}}, "without_it_on_the_same_k_points": {"sizes_of_spin_moments_μB": {"Am": 6.03}}, "list_of_orders": [{"order": "the ground state's order (spins opposed in 1/3 of the Am–Am pairs at 3.70 Å, 2/3 at 3.86 Å, all at 3.90 Å and 2/3 at 5.48 Å)", "energy_meV_per_magnetic_atom": -10.1}, {"order": "spins opposed in all of the Am–Am pairs at 3.70 Å, none at 3.86 Å, all at 3.90 Å and none at 5.48 Å", "energy_meV_per_magnetic_atom": -8.9}, {"order": "spins opposed in 1/3 of the Am–Am pairs at 3.70 Å, none at 3.86 Å, 1/3 at 3.90 Å and 2/3 at 5.48 Å", "energy_meV_per_magnetic_atom": -7.9}, {"order": "spins opposed in 1/3 of the Am–Am pairs at 3.70 Å, 2/3 at 3.86 Å, 1/3 at 3.90 Å and 2/3 at 5.48 Å", "energy_meV_per_magnetic_atom": -5.2}, {"order": "parallel spins", "energy_meV_per_magnetic_atom": 0}]}, "structure": {"cell": {"a": 9.647, "c": 11.571}, "sites": [["Na", "6a", 0, 0, 0.25], ["Am", "18e", 0.3505, 0, 0.25], ["Ta", "6b", 0, 0, 0], ["O", "36f", 0.0214, 0.1799, 0.3984]], "relaxed_in": "r²SCAN", "starting_structure": "a guess, made by putting other elements into another crystal's structure, with its cell estimated from like compounds, by learned potentials and a fit to DFT's volumes"}, "ground_state": {"method": "r²SCAN", "program": "dft", "energy_above_hull_meV_per_atom": 12}, "notes_on_the_results": {"notes": ["By their coarse meshes of k-points, the list's energies can be several meV off.", "Spins are opposed in 1/3 of the Am–Am pairs at 3.68 Å and in 2/3 at 3.87 Å. The spins form (101) layers 1.0 to 1.4 Å apart, three up and three down. The pairs that O bridges at over 140° are Am–O–Am at 5.43 Å (171°), 2/3 opposed.", "This is the lowest state found from 14 collinear starts. The list's distances and energies, per Am, are from rougher runs with fewer k-points, on the structure relaxed from parallel spins. With the two compared states relaxed and with the full k-points, this state lies 13.0 meV per Am below parallel spins. The list leaves out further states, from −5.1 up.", "In its magnetic order, a distortion strains the crystal by up to 0.2% and shifts atoms by up to 0.01 Å, which is averaged out in the structure that is given."]}}